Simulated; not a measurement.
{"title": "H₂O breaking the Si–O back bond of (*O)₃SiF, on bare α-quartz SiO₂(0001), closed by siloxane bridges (after 1 HF)", "sort": "cleavage of a back bond", "process": "chemical etching, by neutral molecules or atoms in a vacuum, with no ions, light or solvent", "equation": "(*O)₃SiF + H₂O(g) → (*O)₂SiF(OH) + *OH", "notation": "A star marks an atom that is bound to the rest of the solid, a dot a dangling bond, and (g) one molecule or atom in the gas.", "surface": "bare α-quartz SiO₂(0001), closed by siloxane bridges. The surface had already been through (*O)₄Si + HF(g) → (*O)₃SiF + *OH. Each earlier step gave the lowest such product that a search found, whatever its barrier.", "molecules": ["H₂O, water"], "series": [{"series": "A molecule breaks one of a surface atom's bonds (the proton's relay: none; the surface: bare α-quartz SiO₂(0001), closed by siloxane bridges; the site: 1; the bond: to *O (a back bond); the atom's end groups: F; the atom's bonds to the solid: 3; the earlier steps: 1 × HF)", "what_changes": "the etchant", "here": "H₂O"}, {"series": "A molecule breaks one of a surface atom's bonds (the etchant: H₂O; the proton's relay: none; the surface: bare α-quartz SiO₂(0001), closed by siloxane bridges; the site: 1; the atom's end groups at first: none; the kind of bond: one to the solid; the earlier steps' gas: HF)", "what_changes": "the number of earlier steps on that atom", "here": "1, (*O)₃SiF, bond to *O (a back bond)"}], "method": {"slab": "The slab was cut from the bulk crystal, with five planes of Si. Its lowest layers are held at the bulk's places, and their cut bonds are capped with OH. Its top was annealed with the learned potential PET-MAD-S 1.6, and r²SCAN+rVV10 then chose among several forms. For this record DFT relaxed all but the 56 held atoms of the slab's 128 (Si₃₅H₁₅O₇₇F), in a periodic cell of 12.88 by 12.88 Å at 120° (1.44 nm²) that is 25 Å high. The cell's sides and the held atoms' places were set beforehand, with our DFT code, another plane-wave PAW code.", "dft": "Plane-wave PAW DFT in VASP 6.6.1, with a cutoff of 500 eV, the Γ point alone, Gaussian smearing of 0.01 eV and a dipole correction. Each gas is one molecule in a box, at the same cutoff. The PAW datasets are VASP's F_GW_new, H_GW, O_GW_new and Si, whose projectors are applied in real space on slabs. Structures were converged on r²SCAN+rVV10's own forces, to 0.03 eV/Å unless a doubt says otherwise, by our optimiser, in which a learned potential only chooses the next point. Each energy is then a single point from a fresh start, with its total moment held at a whole number. Where a closed shell on a slab had orbitals that polarise easily, or a narrow gap, a start with opposed moments was tried too, and a triplet if that won, if the gap was narrow or, in r²SCAN+rVV10, if one atom had filled and empty levels close together. A molecule with a small gap was tried at other total moments. Other methods began from r²SCAN+rVV10's moments, and on a slab kept an open shell's total. The lowest state is given, and that search can miss a lower one. The values in HSE06-D3(BJ), rev-vdW-DF2 and RPBE are such single points on r²SCAN+rVV10's structures, and not those methods' own minima or saddles. RPBE has no dispersion term, so can put a state that dispersion binds, as it does a large adsorbed molecule, far too high. Short launches in RPBE start each run, seed its spins, and print the charges of r²SCAN+rVV10's orbitals, which they then hold still. Their energies and forces, of which VASP can warn, aren't used. HSE06's exact exchange is on VASP's coarser grid (PRECFOCK = Fast), which by an estimate puts about 1% of such cases off by 0.02 to 0.05 eV, or over 10% of a small value.", "search": "Paths were searched with the potential PET-MAD (PET-MAD-S 1.6, learned from r²SCAN without spin), with D3(BJ) added. From 3 choices of reacting atoms it relaxed 100 poses with the bonds half made, tried to climb from 6 of them to saddles, and drove the bonds from 10 other starts, and found 16 paths, repeats included. 6 of the lowest paths were then tried in DFT. The record gives one that runs downhill from the gas if there is one, and otherwise the lowest, preferring those without side reactions. Each saddle has a negative curvature in DFT, and was followed down on both sides. A lower path, or another reaction altogether, may exist. Any barrier between the gas and the path's start wasn't searched for in DFT. Beside those counts, a second search from 26 new starts, with another learned potential, offered DFT two further paths. The lowest product was also sought by a second search, from new starts.", "clusters": "A value “on a cluster” is the slab's in HSE06-D3(BJ), plus the named method's less HSE06-D3(BJ)'s on H7FO4Si2, which is cut from each structure around the reacting atoms, with H on its 5 cut bonds. A gas is its own cluster. Those runs are PySCF's, all-electron and scalar-relativistic (X2C), with density fitting and no counterpoise correction. The functionals are in x2c-TZVPPall with added diffuse functions, and the VV10 and rVV10 terms are evaluated on densities that were converged without them. CCSD(T) is on restricted Hartree–Fock orbitals in x2c-TZVPPall, with a frozen core, and without the empty natural orbitals that MP2 and HSE06 hardly fill. MP2 adds those orbitals and the step to x2c-QZVPPall with diffuse functions, without extrapolating. Whatever the cluster leaves out, such as most of a molecule's binding by dispersion, stays the hybrid's. As a test of the cut, the change from r²SCAN+rVV10 to HSE06-D3(BJ) in the barrier differs by 0.00 eV between cluster and slab, or 0% of that value. In six steps of deposition, ωB97M-V's values on a cluster lay a mean 0.07 eV (6%) from its values on the whole slab in our DFT code, mostly binding more, and 0.19 eV (25%) for one adsorption.", "zero_point_terms": "They are harmonic, from the vibrations of 9 atoms at and around the reacting bonds, with all the others held. DFT's are from central differences of 0.03 Å, which soften the turning of an X–H, so that a free H₂'s or HF's reads up to about 200i cm⁻¹. "}, "known_errors": ["Where 17 saddles from the same search were set against experiments, mostly for small molecules on silicon and metals, r²SCAN+rVV10's energy from the gas was off by 0.38 eV on average (70% of their mean size), and too low in 16. Against seven measured activation energies of eliminations from silanes, halodisilanes and germanes in the gas, r²SCAN+rVV10 with zero-point terms was off by 0.18 eV on average (8%), and missed our mark on the changes between like reactions (0.28 eV off, or about 100% of their mean size). On those molecules ωB97M-V (7%) and CCSD(T) (5%) met our marks. The highest step of one atom's removal didn't predict the measured activation energies of eight whole etches of Si and SiO₂, and missed our mark. Three of those, all by halogens or their atoms, had a stage for which no path to a stable product was found, and the other five were off by 0.8 eV on average (about 80%). These checks, and any counts of repeated searches, are from calculations in our DFT code, another code. The quickest 26 of 28 steps that were searched afresh in both codes had the same sort of outcome, though in one a search found only a part of the path. Their r²SCAN+rVV10 barriers and other energies differed by a mean 0.018 eV (under 2%), and by at most 0.05 eV but for two reaction energies (0.13 and 0.28 eV), whose searches probably found different products. The other 2 weren't compared.", "In a random 44 steps with a whole barrier, a harder search from another seed moved that by a mean 0.04 eV (3%), and lowered no highest saddle by over 0.05 eV, but in two it found only a barrier 0.3 or 0.5 eV (5 or 48%) higher. Of eight with a partial or stray path, it lowered one by 1.05 eV (75% of those barriers' mean). Of 11 with no barrier, it gave a saddle in one. ", "Energies are electronic ones, extrapolated to no smearing, with no zero-point, thermal or entropy terms and no spin–orbit coupling. They hold for this slab and coverage, and the slab's size wasn't varied for this case.", "A surface that earlier steps prepared may not be in its lowest form. "], "reacting_bonds": {"mechanism_searched": "The reacting Si atom gains OH, and the O atom from which it parts gains H.", "site_and_mechanism": "directly", "bonds_to_form": ["Si64–O129", "O120–H130"], "bonds_to_break": ["O129–H130", "Si64–O120"]}, "outcome": "One saddle was found on the path.", "values": [{"quantity": "barrier", "definition": "The energy of the saddle less that of the adsorbed complex. The path itself starts 0.03 eV above the latter, and no barrier between those two was calculated.", "eV": {"r²SCAN+rVV10": 1.31, "CCSD(T) on a cluster": 1.52, "HSE06-D3(BJ)": 1.37, "rev-vdW-DF2": 1.19, "RPBE": 1.34, "ωB97M-V on a cluster": 1.42}, "agreement": "The slab's 3 methods with dispersion span 0.18 eV, or 14% of r²SCAN+rVV10's value.", "zero_point_term_to_add_eV": {"r²SCAN+rVV10": -0.07}}, {"quantity": "saddle's energy from the gas", "definition": "The energy of the saddle less that of the reactants apart. It's negative where the saddle lies below the gas's level.", "eV": {"r²SCAN+rVV10": 0.99, "CCSD(T) on a cluster": 1.28, "HSE06-D3(BJ)": 1.11, "rev-vdW-DF2": 0.94, "RPBE": 1.38, "ωB97M-V on a cluster": 1.15}, "agreement": "The slab's 3 methods with dispersion agree on the sign, and span 0.17 eV, or 17% of r²SCAN+rVV10's value. RPBE, without dispersion, has the same sign as r²SCAN+rVV10.", "zero_point_term_to_add_eV": {"r²SCAN+rVV10": 0.0}}, {"quantity": "reverse barrier", "definition": "The energy of the saddle less that of the path's end.", "eV": {"r²SCAN+rVV10": 0.94, "CCSD(T) on a cluster": 1.08, "HSE06-D3(BJ)": 0.94, "rev-vdW-DF2": 0.86, "RPBE": 0.96, "ωB97M-V on a cluster": 1.03}, "agreement": "The slab's 3 methods with dispersion span 0.08 eV, or 9% of r²SCAN+rVV10's value.", "zero_point_term_to_add_eV": {"r²SCAN+rVV10": -0.08}}, {"quantity": "largest rise", "definition": "Each method's own largest rise from one state to a later one, between the reactants and the products, among the states that it calculated. In r²SCAN+rVV10 it's from the adsorbed complex to the saddle.", "eV": {"r²SCAN+rVV10": 1.31, "CCSD(T) on a cluster": 1.52, "HSE06-D3(BJ)": 1.37, "rev-vdW-DF2": 1.19, "RPBE": 1.38, "ωB97M-V on a cluster": 1.42}, "agreement": "The slab's 3 methods with dispersion span 0.18 eV, or 14% of r²SCAN+rVV10's value.", "zero_point_term_to_add_eV": {"r²SCAN+rVV10": -0.07}}, {"quantity": "adsorption energy", "definition": "The energy of the adsorbed complex less that of the reactants apart. It's negative where the gas binds, before it reacts. Only places near the reacting sites were searched.", "eV": {"r²SCAN+rVV10": -0.32, "CCSD(T) on a cluster": -0.24, "HSE06-D3(BJ)": -0.25, "rev-vdW-DF2": -0.26, "RPBE": 0.04, "ωB97M-V on a cluster": -0.27}, "agreement": "The slab's 3 methods with dispersion agree on the sign, and span 0.07 eV, or 22% of r²SCAN+rVV10's value. RPBE, without dispersion, has the opposite sign to r²SCAN+rVV10.", "zero_point_term_to_add_eV": {"r²SCAN+rVV10": 0.06}}, {"quantity": "reaction energy", "definition": "The energy of the path's end less that of the reactants apart. It's negative where the step releases energy. The product is the minimum in which this path ends, and may not be the lowest.", "eV": {"r²SCAN+rVV10": 0.05, "CCSD(T) on a cluster": 0.2, "HSE06-D3(BJ)": 0.17, "rev-vdW-DF2": 0.08, "RPBE": 0.42, "ωB97M-V on a cluster": 0.12}, "agreement": "The slab's 3 methods with dispersion agree on the sign, and span 0.12 eV. RPBE, without dispersion, has the same sign as r²SCAN+rVV10.", "zero_point_term_to_add_eV": {"r²SCAN+rVV10": 0.07}}, {"quantity": "reaction energy to the lowest product found", "definition": "The same equation's energy, to the lowest product of a separate search over sites and conformers, which a learned potential proposed and DFT relaxed. No path to that product was calculated. This case's series take this value. Its route or site: directly. In it Si64 is bonded to F127, O129, O83 and O120; O71 is bonded to H130 and Si86; O129 is bonded to H131 and Si64; H130 is bonded to O71.", "eV": {"r²SCAN+rVV10": -0.03, "HSE06-D3(BJ)": 0.06, "rev-vdW-DF2": -0.01, "RPBE": 0.31}, "agreement": "The slab's 3 methods with dispersion lie on both sides of zero, and span 0.09 eV."}], "rate_constants": {"about": "log₁₀ of rates in s⁻¹ over one saddle at one site, by harmonic transition-state theory. Each takes its method's energies, and r²SCAN+rVV10's quantum vibrations of the atoms that the zero-point terms cover, with those under 50 cm⁻¹ raised to that. The spread is that of the methods with dispersion. It isn't the whole error, since tunnelling, other paths, anharmonic motion and the other atoms' entropy are left out. None is given where a barrier is too low for the theory, or from a molecule that the method binds by under 3kT. They haven't been checked against measurements, and aren't rates of growth or etching.", "tables": [{"of": "From the gas over the saddle. It's for a free site and an ideal gas at 1 Torr, and holds while adsorbed molecules mostly desorb again. None is given where they would mostly fill the site.", "rates": [{"celsius": 25, "log10_per_second": {"r²SCAN+rVV10": -14.2, "CCSD(T) on a cluster": -19.1, "HSE06-D3(BJ)": -16.3, "rev-vdW-DF2": -13.3, "RPBE": -20.9, "ωB97M-V on a cluster": -17.0}, "spread_in_decades": 5.8}, {"celsius": 250, "log10_per_second": {"r²SCAN+rVV10": -7.2, "CCSD(T) on a cluster": -10.0, "HSE06-D3(BJ)": -8.4, "rev-vdW-DF2": -6.7, "RPBE": -11.0, "ωB97M-V on a cluster": -8.8}, "spread_in_decades": 3.3}, {"celsius": 600, "log10_per_second": {"r²SCAN+rVV10": -3.4, "CCSD(T) on a cluster": -5.1, "HSE06-D3(BJ)": -4.1, "rev-vdW-DF2": -3.1, "RPBE": -5.7, "ωB97M-V on a cluster": -4.3}, "spread_in_decades": 2.0}]}, {"of": "From the adsorbed complex over the saddle. The molecule can desorb instead, so this doesn't rank gases by how readily they react.", "rates": [{"celsius": 25, "log10_per_second": {"r²SCAN+rVV10": -9.3, "CCSD(T) on a cluster": -13.0, "HSE06-D3(BJ)": -10.4, "rev-vdW-DF2": -7.4, "RPBE": null, "ωB97M-V on a cluster": -11.3}, "spread_in_decades": 5.6}, {"celsius": 250, "log10_per_second": {"r²SCAN+rVV10": -0.6, "CCSD(T) on a cluster": -2.7, "HSE06-D3(BJ)": -1.2, "rev-vdW-DF2": 0.5, "RPBE": null, "ωB97M-V on a cluster": -1.7}, "spread_in_decades": 3.2}, {"celsius": 600, "log10_per_second": {"r²SCAN+rVV10": 4.0, "CCSD(T) on a cluster": null, "HSE06-D3(BJ)": null, "rev-vdW-DF2": null, "RPBE": null, "ωB97M-V on a cluster": null}}]}, {"of": "Backwards from the path's end over the saddle.", "rates": [{"celsius": 25, "log10_per_second": {"r²SCAN+rVV10": -2.2, "CCSD(T) on a cluster": -4.6, "HSE06-D3(BJ)": -2.3, "rev-vdW-DF2": -0.9, "RPBE": -2.6, "ωB97M-V on a cluster": -3.8}, "spread_in_decades": 3.7}, {"celsius": 250, "log10_per_second": {"r²SCAN+rVV10": 4.0, "CCSD(T) on a cluster": 2.6, "HSE06-D3(BJ)": 3.9, "rev-vdW-DF2": 4.7, "RPBE": 3.8, "ωB97M-V on a cluster": 3.1}, "spread_in_decades": 2.1}, {"celsius": 600, "log10_per_second": {"r²SCAN+rVV10": 7.2, "CCSD(T) on a cluster": 6.4, "HSE06-D3(BJ)": 7.2, "rev-vdW-DF2": 7.7, "RPBE": 7.1, "ωB97M-V on a cluster": 6.7}, "spread_in_decades": 1.3}]}]}, "states": {"about": "All of these are r²SCAN+rVV10's, unless a key names another method. An atom's number is its place in the cell, and a bonded neighbour is any atom within about 1.3 times the sum of the covalent radii, which at a saddle can be a mere contact. Energies count from the surface before the step, with any arriving gas far away. An imaginary wavenumber is from DFT's curvature along a direction that the optimiser's model gave, so its size is roughly a lower limit. Stiff vibrations are the harmonic ones above 1300 cm⁻¹, of the atoms around the reacting bonds alone. A slab's gap and edges are those of the whole thin slab at its k-points, surface states and underside included, so they aren't the material's own. Where a molecule has no bound empty level, its LUMO is a state of its box. The dipole is the whole cell's, and is positive where its positive end is on top. Bader's charges are from VASP's smooth valence density, in basins that critic2 found, and in tests lay up to 0.23 e from those of our DFT code (about 6% of Si's, and 10% of H's). ", "in_order": [{"state": "the surface before the step", "is": "a minimum", "lengths_Å": {"Si64–O120": 1.61}, "bonded_neighbours_Å": {"Si64": "F127 1.57, O83 1.60, O71 1.60, O120 1.61", "O120": "Si85 1.59, Si64 1.61"}, "bader_charges_e": {"Si64": 3.27, "O120": -1.62}, "gap_eV": {"r²SCAN+rVV10": 6.24, "HSE06-D3(BJ)": 7.43}, "band_edges_from_the_vacuum_eV": {"r²SCAN+rVV10": {"highest_filled": -8.63, "lowest_empty": -2.39}, "HSE06-D3(BJ)": {"highest_filled": -9.56, "lowest_empty": -2.13}}, "dipole_e_Å": -0.46, "angles_deg": {"Si64–O120–Si85": 134}}, {"state": "the arriving gas", "is": "a molecule of H₂O", "lengths_Å": {"O129–H130": 0.96}, "stiff_vibrations_per_cm": [1629, 3778, 3882], "bonded_neighbours_Å": {"O129": "H130 0.96, H131 0.96", "H130": "O129 0.96"}, "bader_charges_e": {"O129": -1.25, "H130": 0.62}, "homo_lumo_gap_eV": {"r²SCAN+rVV10": 7.19, "HSE06-D3(BJ)": 7.95}}, {"state": "the adsorbed complex", "is": "a minimum off the path, the lowest that was found with the gas whole, which may lie at another site", "energy_eV": -0.32, "lengths_Å": {"O129–H130": 0.96, "H130–O82": 2.18, "O129–Si64": 3.16}, "stiff_vibrations_per_cm": [1630, 3735, 3848], "bonded_neighbours_Å": {"Si64": "F127 1.57, O83 1.60, O120 1.61, O71 1.61", "O82": "Si70 1.62, Si89 1.62", "O129": "H131 0.96, H130 0.96", "H130": "O129 0.96"}, "bader_charges_e": {"Si64": 3.27, "O82": -1.62, "O129": -1.25, "H130": 0.64, "sum over the atoms from the gas": 0.0}, "gap_eV": {"r²SCAN+rVV10": 5.3, "HSE06-D3(BJ)": 6.58}, "dipole_e_Å": -0.44}, {"state": "the path's start", "is": "a minimum", "energy_eV": -0.29, "lengths_Å": {"Si64–O129": 3.14, "O120–H130": 2.7, "O129–H130": 0.96, "Si64–O120": 1.61}}, {"state": "the saddle", "is": "a saddle", "energy_eV": 0.99, "lengths_Å": {"Si64–O129": 1.77, "O120–H130": 1.27, "O129–H130": 1.16, "Si64–O120": 1.92}, "angles_deg": {"H130–O129–Si64": 84, "O120–Si64–O129": 72, "O129–H130–O120": 126, "Si64–O120–H130": 75}, "imaginary_wavenumber_per_cm": 951, "stiff_vibrations_per_cm": [2005, 3788], "bonded_neighbours_Å": {"Si64": "O83 1.61, O71 1.63, O129 1.77, O120 1.92, F127 1.62", "O120": "Si85 1.61, Si64 1.92", "O129": "H131 0.96, H130 1.16, Si64 1.77", "H130": "O129 1.16"}, "bader_charges_e": {"Si64": 3.27, "O120": -1.53, "O129": -1.41, "H130": 0.66, "sum over the atoms from the gas": -0.05}, "gap_eV": {"r²SCAN+rVV10": 6.08, "HSE06-D3(BJ)": 7.27}, "dipole_e_Å": -0.06}, {"state": "the path's end", "is": "a minimum", "energy_eV": 0.05, "lengths_Å": {"Si64–O129": 1.62, "O120–H130": 0.97, "O129–H130": 2.5, "Si64–O120": 2.76}, "stiff_vibrations_per_cm": [3732, 3848], "bonded_neighbours_Å": {"Si64": "F127 1.59, O83 1.60, O129 1.62, O71 1.62", "O120": "H130 0.97, Si85 1.61", "O129": "H131 0.96, Si64 1.62", "H130": "O120 0.97"}, "bader_charges_e": {"Si64": 3.26, "O120": -1.45, "O129": -1.47, "H130": 0.66, "sum over the atoms from the gas": -0.13}, "gap_eV": {"r²SCAN+rVV10": 5.94, "HSE06-D3(BJ)": 7.13}, "dipole_e_Å": -0.14}]}, "structures": {"about": "Positions in Å of the reacting groups and the atoms that hold them, with the vacuum along +z. The minima and saddles are r²SCAN+rVV10's. The slab is periodic in its plane, so two bonded atoms may be printed a cell apart.", "the path's start": "Si64 -1.21 3.50 14.62; O71 -0.31 4.64 13.92; O83 -2.76 3.77 14.30; Si85 0.49 1.49 13.30; O120 -0.82 2.07 13.98; F127 -0.93 3.58 16.15; O129 -2.29 1.02 16.21; H130 -2.26 0.37 15.50; H131 -2.96 0.70 16.82", "the saddle": "Si64 -1.29 3.76 14.89; O71 -0.28 4.59 13.92; O83 -2.82 3.75 14.37; Si85 0.44 1.55 13.26; O120 -0.89 2.13 13.96; F127 -1.41 4.85 16.09; O129 -0.94 2.51 16.10; H130 -0.97 1.80 15.18; H131 -1.45 2.49 16.91", "the path's end": "Si64 -1.40 4.07 15.20; O71 -0.43 4.66 14.04; O83 -2.83 3.71 14.57; Si85 0.35 1.42 13.18; O120 -1.16 1.84 13.58; F127 -1.64 5.21 16.27; O129 -0.74 2.82 16.01; H130 -1.57 1.26 14.24; H131 -0.45 3.01 16.90"}, "notes_on_the_results": {"doubts": ["Its highest filled level lies at its back."]}, "run_times": ["search for the lowest product with the learned potential PET-MAD and D3(BJ), 2 runs (128 to 131 atoms): 318 to 431 s each on 16 vCPUs (AMD EPYC, Intel Xeon).", "relaxations with the learned potential PET-MAD and D3(BJ), 2 runs (128 atoms): 49 to 344 s each on 8 vCPUs (AMD EPYC).", "search for the step's paths with the learned potential PET-MAD and D3(BJ) (131 atoms): 1,015 s on 16 vCPUs (Intel Xeon).", "starts for a second search with the learned potential PET-MAD and D3(BJ) (131 atoms): 382 s on 8 vCPUs (AMD EPYC).", "searches for saddles and their ends with a learned potential, and not DFT (131 atoms): 38 s on one shared H100.", "single points on a second search's paths with the learned potential PET-MAD and D3(BJ) (131 atoms): 120 s on 4 vCPUs (AMD EPYC).", "first guesses at the step's saddles with the learned potential PET-MAD and D3(BJ) (131 atoms): 451 s on 16 vCPUs (AMD EPYC).", "relaxations with a learned potential, and not DFT (131 atoms): 45 s on one shared H100.", "checks of the proposed structures with the learned potential PET-MAD and D3(BJ) (131 atoms): 25 s on 8 vCPUs (Intel Xeon).", "single points of a molecule or a capped cluster in HSE06-D3(BJ), ωB97M-V, r²SCAN+rVV10, in a triple-zeta basis, in PySCF, 5 runs (3 to 14 atoms): 12 to 92 s each on 8 vCPUs (AMD EPYC).", "CCSD(T) of a molecule or a capped cluster in a triple-zeta basis, with MP2 in a quadruple-zeta one, in PySCF, 2 runs (3 to 11 atoms): 6 to 104 s each on 8 vCPUs (AMD EPYC).", "CCSD(T) of a molecule or a capped cluster in a triple-zeta basis, with MP2 in a quadruple-zeta one, in PySCF, 3 runs (14 atoms): 141 to 204 s each on 16 vCPUs (AMD EPYC)."]}